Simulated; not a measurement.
{"formula": "Ba3Nb6Si4O26", "space_group": "P-62m", "property": "surface energy and band edges", "of": {"face": "(1 1 -2 0)", "terminations": ["O, with 2 Nb at 0.42 Å beneath it as cut", "2 O, with 2 O at 0.32 Å and Nb4O6 at 0.59 Å beneath it as cut"]}, "method": {"name": "r²SCAN on a slab, with HSE06 for the band edges that are marked so", "program": "dft", "known_error": "We haven't tested such a face's values against measurement."}, "notes": ["The surface stress is rough: in our test on one face of a metal, it went from 0.8 to 1.9 N/m with the mesh and the thickness.", "The cut breaks 9.9 Ba–O (2.88 to 3.13 Å) and 6.6 Nb–O (2.05 Å) bonds per nm², for the two new faces together.", "The slab's two sides differ, so its energy and stress are their means, and any pair of numbers is in the order of the terminations.", "The slab is bare and stoichiometric. A learned potential (PET-OMat) chose its cut and starting positions, from which r²SCAN relaxed it, with its middle held. A reconstruction may have been missed.", "The remaining notes are on the crystal's structure and ground state.", "The gap in r²SCAN is typically 20 to 30% too narrow, by our tests."], "caution": "Some of these results are doubtful; see the notes after them.", "structure": {"cell": {"a": 9.05, "c": 7.713}, "sites": [["Ba", "3f", 0.3978, 0, 0], ["Nb", "6i", 0.7619, 0, 0.2565], ["Si", "4h", "1/3", "2/3", 0.2924], ["O", "2d", "1/3", "2/3", 0.5], ["O", "3f", 0.7746, 0, 0], ["O", "3g", 0.7156, 0, 0.5], ["O", "6i", 0.1772, 0, 0.2703], ["O", "12l", 0.1837, 0.696, 0.2138]], "relaxed_in": "r²SCAN", "starting_structure": "a measured one from the Crystallography Open Database", "slab": {"atoms": 195, "thickness_A": 22.6, "surface_cell": {"a": 7.71, "b": 15.68, "gamma": 90.0}}}, "values": {"mean_surface_energy_J_per_m2": 1.44, "ionisation_energy_eV": null, "electron_affinity_eV": null, "mean_tensile_surface_stress_averaged_over_directions_N_per_m": 0.4, "outer_atoms_move_out_from_slab_middle_A": [{"O": 0.17}, {"O": 0.01}]}, "ground_state": {"method": "r²SCAN", "program": "dft", "energy_above_hull_meV_per_atom": 0, "magnetic_order": "none"}, "notes_on_the_results": {"notes": ["Once relaxed, the slab seems to have an electric field inside, which tilts its levels from one face to the other. So its levels are unreliable, and aren't given as values.", "The slab has no gap, because its faces have states of their own or charge passes between them. Moments or a larger reconstruction could open a gap and lower the energy.", "The surface stress isn't converged with thickness: a thinner slab gives 0.8 N/m."]}, "run_times": {"this_property": ["The learned potential PET-OMat, first guess at the structure, which DFT may not use (39 atoms): 12 s on 4 vCPUs (AMD EPYC).", "The learned potential PET-OMat, screening and relaxations of candidate slabs, 4 runs: from 2.8 min (at most 128 atoms, 1 face) to 12 min (at most 200 atoms, 5 faces) on 16 vCPUs (AMD EPYC), summing to 28 min.", "r²SCAN relaxation in a fixed cell, 7 runs (cell with vacuum): from 28 s (78 atoms, 4 k-points, 6 steps) to 9.8 min (195 atoms, 15 k-points, 8 steps) on 16 vCPUs (Intel Xeon), summing to 22 min.", "r²SCAN single point, 13 runs: from 12 s (78 atoms, 4 k-points, cell with vacuum) to 12 min (195 atoms, 32 k-points, cell with vacuum) on 16 vCPUs (Intel Xeon), summing to 40 min.", "r²SCAN single point, 3 runs (39 atoms, 36 k-points): 21 to 82 s each on 4 vCPUs (Intel Xeon), summing to 2.4 min.", "r²SCAN single point with band energies, 2 runs (117 atoms, 9 k-points, cell with vacuum): 1.7 min (bands at 6 k-points) and 3.5 min (bands at 14 k-points) on 16 vCPUs (Intel Xeon).", "r²SCAN single point with band energies (39 atoms, 3×3×3 k-mesh, bands at 1 k-point): 34 s on 4 vCPUs (Intel Xeon).", "HSE06 single point with band energies (39 atoms, 3×3×3 k-mesh, bands at 1 k-point): 77 s on 16 vCPUs (AMD EPYC).", "HSE06 single point, 3 runs (cell with vacuum): from 97 s (78 atoms, 4 k-points) to 18 min (117 atoms, 6 k-points) on 16 vCPUs (Intel Xeon), summing to 21 min.", "Together these used 32 vCPU-hours.", "These runs were for 3 cuts of its faces together."]}}